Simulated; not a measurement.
{"formula": "C16H12BrClO2S", "space_group": "P-1", "property": "effective masses", "method": {"name": "r²SCAN+rVV10 without spin–orbit coupling or phonons, as the bare bands' conductivity masses, averaged over each edge's carriers at 300 K", "program": "The DFT code and BoltzTraP2 26.3.1"}, "notes": ["A carrier's mass is the harmonic mean over directions.", "The distance to the next band is the least at one k-point, among the states within 0.1 eV of the edge.", "A density-of-states mass gives the effective density of states at 300 K, and can lie under the conductivity mass where a band isn't parabolic.", "Values are capped at 50 mₑ. A heavier mass is only rough, and the interpolation's noise can make it far too light.", "Coordinates of k are in the reciprocal axes of the conventional cell.", "The remaining notes are on the crystal's structure and ground state.", "In a crystal of molecules, the gap in r²SCAN+rVV10 was typically 35 to 45% narrower than by G₀W₀ in our tests."], "values": {"electron_mass_mₑ": 3.8, "electron_masses_by_direction_mₑ": {"along a": 1.3, "at 6° from [01−1]": 23, "at 15° from [011]": "over 50"}, "electron_density_of_states_mass_mₑ": 5.2, "effective_density_of_conduction_states_at_300_K_per_cm3": 3e+20, "conduction_bottom_at": "near k = (0.51, 0.19, 0.27)", "distance_to_the_next_conduction_band_eV": 0.25, "hole_mass_mₑ": 6.2, "hole_masses_by_direction_mₑ": {"at 14° from the normal to the ac plane": 3.8, "at 12° from [101]": 6.3, "at 28° from the normal to the bc plane": 16}, "hole_density_of_states_mass_mₑ": 4.9, "effective_density_of_valence_states_at_300_K_per_cm3": 2.7e+20, "valence_top_at": "zone-boundary point k = (0, 0.5, 0.5)", "distance_to_the_next_valence_band_eV": 0.0}, "structure": {"cell": {"a": 6.066, "b": 9.886, "c": 12.494, "alpha": 83.83, "beta": 79.58, "gamma": 86.61}, "sites": [["C", "2i", 0.0065, 0.2258, 0.0017], ["C", "2i", 0.0148, 0.5558, 0.7842], ["C", "2i", 0.0336, 0.3197, 0.0725], ["C", "2i", 0.0414, 0.1515, 0.5692], ["C", "2i", 0.0547, 0.629, 0.5706], ["C", "2i", 0.113, 0.6599, 0.8301], ["C", "2i", 0.1757, 0.2057, 0.9014], ["C", "2i", 0.1671, 0.3238, 0.4251], ["C", "2i", 0.1769, 0.4801, 0.1452], ["C", "2i", 0.1787, 0.7981, 0.423], ["C", "2i", 0.1872, 0.8488, 0.9675], ["C", "2i", 0.2156, 0.2115, 0.4947], ["C", "2i", 0.2271, 0.6862, 0.4941], ["C", "2i", 0.3059, 0.7349, 0.8006], ["C", "2i", 0.3385, 0.8275, 0.8716], ["C", "2i", 0.3484, 0.5782, 0.1477], ["H", "2i", 0.1192, 0.1347, 0.8522], ["H", "2i", 0.2111, 0.3019, 0.8512], ["H", "2i", 0.2217, 0.9235, 0.0191], ["H", "2i", 0.3013, 0.3752, 0.3688], ["H", "2i", 0.2832, 0.6522, 0.2056], ["H", "2i", 0.3113, 0.8451, 0.363], ["H", "2i", 0.3349, 0.165, 0.9235], ["H", "2i", 0.3862, 0.1709, 0.4912], ["H", "2i", 0.3963, 0.6423, 0.4882], ["H", "2i", 0.401, 0.6302, 0.0665], ["H", "2i", 0.4244, 0.7226, 0.7262], ["H", "2i", 0.4964, 0.5268, 0.1746], ["O", "2i", 0.21, 0.4044, 0.0578], ["O", "2i", 0.3665, 0.4695, 0.6495], ["S", "2i", 0.1166, 0.4831, 0.6613], ["Br", "2i", 0.1123, -0.0024, 0.6633], ["Cl", "2i", 0.4193, 0.0796, 0.1621]], "relaxed_in": "r²SCAN+rVV10", "starting_structure": "a measured one from the Crystallography Open Database"}, "ground_state": {"method": "r²SCAN+rVV10", "program": "dft", "energy_above_hull_meV_per_atom": 243, "magnetic_order": "none"}, "notes_on_the_results": {"notes": ["Electrons, whose edge lies at a point near k = (0.51, 0.19, 0.27): 1.34 mₑ along a, 23.3 at 6° from [01−1] and 160 at 15° from [011], with a harmonic mean of 3.78. Their density-of-states mass, with all bands and valleys, is 5.24 mₑ. At the edge's own wavevector, the next band lies 0.42 eV higher. Among the states within 0.1 eV of the edge, that vertical distance falls to about 0.25 eV."], "on_the_method": {"known_error": "We have no test on crystals of molecules or on bands as narrow as its electrons' and holes', whose masses depend strongly on the functional, and whose real carriers often hop as small polarons."}}, "run_times": {"this_property": ["r²SCAN+rVV10 single point with band energies, 6 runs (66 atoms, 16 k-points): from 14 s (bands at 1 k-point) to 96 s (bands at 320 k-points) on 16 vCPUs, summing to 5.5 min.", "BoltzTraP2, band interpolation and Boltzmann transport (66 atoms, 9 bands, 512 irreducible k-points): 5 s on 4 vCPUs (AMD EPYC).", "Together these used 89 vCPU-minutes."]}}